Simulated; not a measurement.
{"fragment": "CO2", "formula": "CO2", "covered_by": "CO*, 12 in the cell, or 10.7 a nm²", "face": "Mo(110)", "about": "Part of a network of reactions for the thermal atomic layer deposition of Mo on itself. The slab was cut from the crystal at rev-vdW-DF2's lattice (a = 3.149 Å), and is 6.7 Å thick, with its lowest 50% of atoms held. In rev-vdW-DF2's tests of this slab with Cl, CO and an adatom, a finer k-mesh than the energies' moved an energy of adsorption by up to 0.03 eV (1.5%), a wider cell (where the site was the same) by 0.02 eV (0.8%), and more held layers by 0.02 eV (0.9%), where the percentages are of those energies' mean size. ", "method": "Plane-wave PAW DFT in our DFT code. rev-vdW-DF2 made the structures and vibrations, from starts that learned potentials proposed, and r²SCAN+rVV10, optB88-vdW and RPBE are single points on those structures. optB88-vdW is close kin to rev-vdW-DF2, so their agreement shows little. RPBE has no dispersion, so it binds large fragments too weakly, to the slab and to each other. A star marks what is adsorbed. Energies are electronic, with no zero-point energy unless they say so. PET-MAD ran with D3 dispersion. The slab is Mo64, with its lowest 32 atoms held, in a cell of 1.12 nm² by 25 Å, with a dipole correction. Its k-mesh is 2×2 shifted for structures and 3×3 for energies, which are extrapolated from a Gaussian smearing of 0.2 eV. Each energy had a search for lower electronic states. rev-vdW-DF2's also tested for a magnet, and the other methods have spin only where it found one. In a bond or a structure the slab's atoms are marked (s) and the layer's (l), and z is from the slab's highest atom under the layer alone. Atoms count as bonded within 1.22 times the sum of their covalent radii plus 0.1 Å, and hollows of different stacking aren't told apart. Wavenumbers are with the slab held still, so by the reduced mass the stretch of a bond to one of its atoms is too low, by up to about half where that atom is much the lighter. The layer is held still too, so the stretch of a heavy atom's bond to one of its light atoms can be several times too low. The layer's copies are spectators, and whatever the equation names is added to them. Every structure has that same count, which stay whole on the slab but are arranged anew, and its energy is taken against the layer alone, as its own search arranged it, which needn't be the lowest way. What is added can squeeze the spectators into the rest of a small cell, which can cost more than on a wide face at this coverage. Only a metal atom that is added, bare or in a complex, may bond to spectators, and not if one of its ligands is their like. Any other bond to one counts as another species, and so as another step. Whether such a layer would form, or last at a process's temperature, isn't tested here.", "the_layer_alone_in_rev-vdW-DF2": {"copies_by_their_bonds": {"C to 1 Mo": 8, "C to 3 Mo": 4}}, "known_errors": ["Against 9 binding energies of H, O and small molecules on Ru, Rh and Ir, derived from measurements, the mean absolute error was 0.33 eV (29% of the mean size) in rev-vdW-DF2, 0.49 (43%) in r²SCAN+rVV10, 0.33 (29%) in optB88-vdW and 0.29 (25%) in RPBE. In rev-vdW-DF2, all of them were too strong. RPBE's error is mostly that of NH₃ and two alkanes, which it binds too weakly or not at all. In rev-vdW-DF2, 7 differences between them of over 0.2 eV (0.61 on average) were 25% off, and 100% had the right sign. So rev-vdW-DF2 missed our pass mark (0.2 eV and 25%, with differences under 50% off and 85% right in sign). Trends between faces are barely tested. No measured case had a halogen, a precursor or a large ligand, or was on Mo or a compound.", "That check is of clean faces. Among spectators only two values were checked, water's binding among O on Ru and CO's barrier to burning among O on Rh (with 0.44 of a layer, against the measured 0.5), and the mean absolute error was 0.18 eV (20% of the mean size) in rev-vdW-DF2, 0.33 (37%) in r²SCAN+rVV10, 0.18 (21%) in optB88-vdW and 0.27 (30%) in RPBE. These are too few for a pass.", "A lower arrangement may exist. A fragment that is no step's reactant has seldom had such a start.", "Of 161 random states and tops on covered faces, a search twice as long from another seed found one lower by over 0.1 eV for 29 (18%), by 1.12 eV at most, and only a higher one for 25. It found one for 1 of the 2 that had none.", "In 14 random cases with no spin in the narrower cells, VASP's r²SCAN+rVV10 gave the saddles' heights over their two ends within 0.008 eV of this program's on average (1.0% of their mean size), and 0.04 eV at worst."], "search": "The learned potential PET-MAD relaxed 56 starts, and then 80 changes to the lowest. One more had DFT's state on the clean face, held while the spectators settled. Some were set aside, as it broke up (9 starts). Another learned potential relaxed the lowest again. DFT relaxed 6 of the proposed structures.", "reaction": "CO2(g) → CO2*", "its_energy_eV": {"covered": {"rev-vdW-DF2": -0.13, "r²SCAN+rVV10": -0.17, "optB88-vdW": -0.19, "RPBE": 0.05, "range": "0.24 eV, 178% of their mean size (0.06 eV without RPBE)", "signs": "differ, but only by RPBE's"}, "clean": {"rev-vdW-DF2": -1.55, "r²SCAN+rVV10": -1.77, "optB88-vdW": -1.54, "RPBE": -0.58}}, "rise_from_the_clean_face_eV": {"rev-vdW-DF2": 1.42, "r²SCAN+rVV10": 1.61, "optB88-vdW": 1.35, "RPBE": 0.63, "range": "0.98 eV, 78% of their mean size (0.26 eV without RPBE)", "signs": "agree"}, "in_rev-vdW-DF2": {"bonded": "it lies clear of the slab", "bonded_on_the_clean_face": "O to 2 Mo (×2); C to 2 Mo", "bonds_to_the_slab_Å": "none, and the nearest contact is 5.49 Å", "own_bonds_Å": {"O1–C2": 1.17, "C2–O3": 1.17}, "bader_charge_e": 0.0, "bader_charges_e": {"O1": -1.08, "C2": 2.17, "O3": -1.08}, "work_function_eV": {"the_layer_alone": 6.63, "with_it": 6.63}, "wavenumbers_cm-1": "8i 29 31 51 59 635 640 1319 2343", "to_the_nearest_spectators_Å": ["C2–O(l) 2.99", "C2–O(l) 3.06", "O3–O(l) 3.47"], "structure_Å": "O1 0.00 0.00 5.48; C2 0.66 0.96 5.42; O3 1.33 1.92 5.37; O(l) 1.59 0.17 2.70; O(l) -1.04 2.03 3.12; O(l) 3.41 2.74 2.71"}, "notes": ["CO2* is bound differently on the clean face (O to 2 Mo (×2); C to 2 Mo), so the two faces' values are of unlike states."], "run_times": ["a search for a fragment's layers with the learned potential PET-MAD (104 atoms): 2,762 s on 16 vCPUs (AMD EPYC).", "anneals by molecular dynamics, and relaxations with a learned potential, and not DFT (88 atoms): 91 s on one shared H100.", "relaxations with a learned potential, and not DFT, 2 runs (88 to 91 atoms): 1 to 2 s each on one shared H100.", "rev-vdW-DF2 relaxation of a slab in our DFT code, 10 runs (88 to 91 atoms): 81 to 458 s each on 16 vCPUs (AMD EPYC, Intel Xeon).", "rev-vdW-DF2 single point on a slab in our DFT code, with a search for lower electronic states, 4 runs (88 to 91 atoms): 43 to 470 s each on 16 vCPUs (AMD EPYC, Intel Xeon).", "a search for a fragment's poses with the learned potential PET-MAD (67 atoms): 138 s on 16 vCPUs (AMD EPYC).", "a search for a fragment's poses among spectators with the learned potential PET-MAD (91 atoms): 808 s on 16 vCPUs (Intel Xeon).", "a search for spectators' places around a held fragment with the learned potential PET-MAD (91 atoms): 198 s on 16 vCPUs (Intel Xeon).", "r²SCAN+rVV10 single point on a slab in our DFT code, with a search for lower electronic states, 2 runs (88 to 91 atoms): 208 to 214 s each on 16 vCPUs (AMD EPYC).", "optB88-vdW single point on a slab in our DFT code, with a search for lower electronic states, 2 runs (88 to 91 atoms): 65 to 108 s each on 16 vCPUs (AMD EPYC, Intel Xeon).", "RPBE single point on a slab in our DFT code, with a search for lower electronic states, 2 runs (88 to 91 atoms): 53 to 69 s each on 16 vCPUs (AMD EPYC).", "rev-vdW-DF2 force constants of an adsorbate by finite differences in our DFT code (91 atoms): 1,003 s on 16 vCPUs (Intel Xeon)."]}